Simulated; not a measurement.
{"formula": "Na3PuO4", "space_group": "Cmmm", "property": "relaxed structure and formation energy", "method": {"name": "r²SCAN+U (U = 1 eV on Pu)", "program": "dft", "known_error": "On 18 oxides and halides of Np and Pu in our tests, each left out of the fit of its elements' energies, it missed measured formation enthalpies by 0.04 eV per atom on average, but, partly against estimated enthalpies, it put some halides 0.05 to 0.27 too low."}, "notes": ["A learned potential took the relaxation's first steps, and DFT finished it. No distortion of lower symmetry was looked for, except any that an order of spins or orbitals brings, so the crystal may be unstable against one.", "The values with spin–orbit coupling rest on a further run, with no atom moved and the spins started along c. All the others leave it out.", "The hull is built from a list of measured and predicted phases of these elements, in the same method. Most of those were relaxed by a learned potential and then loosely by DFT, which in a few left the potential's cell as it was.", "The energies of the metals with a U, and of O₂, F₂ and Cl₂, each have a shift that is fitted to measured formation enthalpies.", "The density takes Pu's mass number as 244.", "A label such as Na1 counts that element's sites, in the structure's order.", "The formation energy is relative to bcc Na, Pu's fitted energy and O₂'s fitted energy.", "The moments on plutonium are the spins alone, without the orbital moment, which opposes the spin and is usually as large or larger. The real moments on plutonium, and their order, may be quite different, or they may vanish.", "Plutonium has no stable isotope, so this crystal is radioactive.", "Its gap is called direct or indirect in the zone of the magnetic cell, which is twice as large as the crystal's primitive cell and folds its bands.", "The formation energy isn't corrected for spin–orbit coupling.", "In our tests on NpO₂ and PuO₂, the gap in r²SCAN+U was 0.9 to 1.4 eV too narrow (against the measured gaps in McCleskey et al., J. Appl. Phys. 113, 013515, 2013).", "r²SCAN+U can choose the wrong magnetic order, or give one to a crystal that really has none."], "caution": "Some of these results are doubtful; see the notes after them.", "structure": {"cell": {"a": 6.691, "b": 9.286, "c": 3.438}, "sites": [["Na", "2a", 0, 0, 0], ["Na", "4f", 0.25, 0.25, 0.5], ["Pu", "2b", 0.5, 0, 0], ["O", "4h", 0.2761, 0, 0.5], ["O", "4i", 0, 0.288, 0]], "relaxed_in": "r²SCAN+U (U = 1 eV on Pu)", "before_relaxation": {"source": "a calculated one from the Alexandria database", "space_group": "Cmmm", "cell": {"a": 6.766, "b": 9.468, "c": 3.433}, "sites": [["Na", "2a", 0, 0, 0], ["Na", "4f", 0.25, 0.25, 0.5], ["Pu", "2b", 0.5, 0, 0], ["O", "4h", 0.2792, 0, 0.5], ["O", "4i", 0, 0.2895, 0]]}}, "values": {"formation_energy_eV_per_atom": -2.421, "energy_above_hull_meV_per_atom": 8, "band_gap_eV": 1.84, "gap_is_direct": false, "least_direct_gap_eV": 1.86, "density_g_per_cm3": 5.86, "volume_Å3_per_atom": 13.35, "magnetic_order": "antiferromagnetic", "kind_of_order_is_decided_in_this_method": true, "net_moment_μB_per_formula_unit": 0.0, "band_gap_with_spin_orbit_eV": 1.83, "dimensions_of_bonding": 3, "is_polar": false, "nearest_neighbours_Å": {"Pu–O": 1.97, "Na–O": 2.33}, "neighbours": {"Na1": "6 O (4 at 2.52 and 2 at 2.67 Å) [NaO₆ octahedron, angles 86 to 94°]", "Na2": "6 O (2 at 2.33 and 4 at 2.42 Å) [NaO₆ octahedron, angles 79 to 101°]", "Pu": "6 O (2 at 1.97 and 4 at 2.28 Å, the nearest two 180° apart) [PuO₆ octahedron, uneven bonds, angles 82 to 98°]", "O1": "2 Pu at 2.28 Å and 4 Na (2 at 2.33 and 2 at 2.52 Å)", "O2": "1 Pu at 1.97 Å and 5 Na (4 at 2.42 and 1 at 2.67 Å)"}, "shortest_distances_of_other_pairs_Å": {"Na–Na": 3.34, "Na–Pu": 3.34, "Pu–Pu": 3.44}, "lowest_mixture_of_other_formulas": [{"formula": "Na4PuO5", "space_group": "I4/m", "share_of_atoms": 0.625, "formation_energy_eV_per_atom": -2.262, "structure_is_by_analogy": true}, {"formula": "Na2PuO3", "space_group": "C2/c", "share_of_atoms": 0.375, "formation_energy_eV_per_atom": -2.634, "structure_is_by_analogy": true}], "energy_above_that_mixture_meV_per_atom": -20}, "measured": ["Measured on Na3PuO4 (Fmmm): volume 13.32 Å³/atom (298 K, diffraction)."], "notes_on_the_results": {"notes": ["Through its 6 O, Na1 shares edges with 10 Na and 2 Pu, and corners with 6 Pu. Through its 6 O, Na2 shares edges with 8 Na and 4 Pu, and corners with 6 Na (Na–O–Na 163 to 171°). Through its 6 O, Pu shares edges with 10 Na and 2 Pu, and corners with 6 Na.", "The crystal lies 8 meV per atom above another structure of this formula, in space group Fmmm. That structure has a formation energy of −2.429 eV per atom and 13.2 Å³ per atom, and is listed with 16 atoms in its primitive cell. On its own mesh of k-points, that structure's gap is 1.8 eV in r²SCAN+U (a full calculation may find another magnetic order, and a gap that differs by about 1 eV). The Materials Project or the COD lists a sample in that space group.", "The relaxed crystal is itself among the listed phases, one built by analogy with a form of Na₃UO₄.", "An order of the f orbitals strains the crystal by up to 0.2%, which is averaged out in the structure that is given.", "Occupations of the f shells' natural orbitals, out of 1 for each spin, with U = 1 eV on Pu: Pu, majority 0.99 × 2, 0.98, 0.55, 0.23, 0.22, 0.10 and minority 0.28, 0.17, 0.16, 0.08, 0.07, 0.05, 0.00. These 5f orbitals are found without spin–orbit coupling, which would mix them, so the real states are combinations of them.", "The electrons with a U may settle in several states, and this is the lowest that a search found in this cell. The orbitals with a U have less symmetry than the starting structure, and the atoms were free to follow."]}, "run_times": {"relaxation_and_ground_state": ["The learned potential PET-OMat, first guess at the structure, which DFT may not use (8 atoms): 9 s on 4 vCPUs (AMD EPYC).", "r²SCAN+U single point, 15 runs: from 11 s (8 atoms, 96 k-points, light settings) to 57 s (16 atoms, 48 k-points, spin-polarised, light settings) on 4 vCPUs (Intel Xeon), summing to 7.3 min.", "r²SCAN+U single point, 2 runs (spin-polarised): 13 s (8 atoms, 96 k-points) and 47 s (32 atoms, 24 k-points, light settings) on 16 vCPUs (Intel Xeon).", "r²SCAN+U search for the lowest filling of the orbitals, 3 runs (spin-polarised, light settings): from 14 s (16 atoms, 20 k-points) to 75 s (8 atoms, 45 k-points) on 4 vCPUs (Intel Xeon), summing to 2.1 min.", "r²SCAN+U relaxation (8 atoms, 96 k-points, spin-polarised, 7 steps): 2.1 min on 4 vCPUs (Intel Xeon).", "r²SCAN+U relaxation, 5 runs (spin-polarised): from 23 s (8 atoms, 96 k-points, 5 steps) to 55 s (16 atoms, 192 k-points, 5 steps) on 16 vCPUs, summing to 3.0 min.", "r²SCAN+U single point with band energies, 2 runs (16 atoms, 192 k-points, spin-polarised): 17 s (bands at 36 k-points) and 40 s (bands at 109 k-points) on 16 vCPUs.", "r²SCAN+U single point with band energies (16 atoms, 36 k-points, bands at 13 k-points, spin-polarised): 28 s on 4 vCPUs (Intel Xeon).", "r²SCAN+U+SOC single point with band energies (16 atoms, 36 k-points, bands at 13 k-points): 1.9 min on 16 vCPUs (Intel Xeon).", "Together these used 2.6 vCPU-hours."]}}